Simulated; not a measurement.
{"material": "amorphous SiO₂/largely crystalline HfO₂ with an oxide layer of 75% Be and 25% Th", "family": "dipole layers between amorphous silica and largely crystalline hafnia", "design": {"dopant": "Be", "codopant": "Th", "share": 25}, "added_cations_1e14_per_cm2": {"Be": 5.44, "Th": 1.81}, "method": "Learned potentials made this structure. NEP89 quenched the two films, and PET-MAD relaxed them, and then, with every mass set to 25 u, melted the middle of the stack at 5000 K, held it at 3200 K for 4.5 ps, cooled it to 1400 K in 9 ps and then to 100 K, and relaxed it. r²SCAN at 500 eV (PAW, Γ point, dipole correction) then relaxed it for up to 12 steps, towards 0.12 eV/Å. Atoms tagged 0 stayed where the potentials put them, and those tagged 2 moved as one body. The undoped stacks' and crystalline oxides' values were calculated beforehand in the DFT code, with the same PAW files. A threshold shift is the vacuum step of a blank, which is the same stack with a layer of HfO₂, less this stack's.", "check_against_measurements": "This method missed its check: for six elements, differences between mean shifts were 0.32 V off, where 0.25 was allowed and predicting no change gives 0.44. That supports a large change's direction, and not its size. The other quantities are unchecked. No measured shift was compared for Be. No measured shift was compared for Th.", "limits": "There is no silicon channel, gate metal or fixed charge, and the layer was put at the interface by hand. The potentials have no explicit long-range electrostatics. PET-MAD's energies favour large dipoles more than r²SCAN's do, so it probably exaggerates differences between layers. The slab's free faces can set its gap. The melt's height is fixed by an assumed volume for each oxide, which the added thickness mostly repeats.", "note": "This is one small glass. Its step scatters from glass to glass by 0.6 to 1.2 V, depending on the layer, so only the mean of many is a prediction. A state's shares are as the DFT code divides it among the atoms, and another division would give other shares.", "zero_of_the_shifts": "The blank only adds HfO₂ to HfO₂, which should shift nothing, yet its vacuum step lies 0.26 ± 0.05 V from that of the stack with no layer, for an unknown cause. So the zero of these shifts is unsure by about that much, and those from the blank were mostly more negative than the measured ones. This layer's mean shift is negative from the blank and positive from the stack with no layer, so the calculation doesn't show which way it moves a threshold.", "threshold_shift_of_all_cells_V": {"mean": -0.109, "standard_error": 0.065, "cells": 127, "mean_from_the_stack_with_no_layer": 0.157}, "r2SCAN": {"vacuum_step_hafnia_less_silica_eV": -2.228, "slab_gap_eV": 3.948, "highest_filled_state_shares": {"O": 0.94, "Si": 0.03, "Hf": 0.0, "Be": 0.03, "Th": 0.0}, "lowest_empty_state_shares": {"O": 0.39, "Si": 0.0, "Hf": 0.57, "Be": 0.0, "Th": 0.03}, "threshold_shift_V": 0.526, "largest_force_left_eV_per_angstrom": 0.073, "dopants": {"Be": {"effective_coordination_number": 3.06, "oxygen_bond_angstrom": 1.57, "share_of_its_oxygens_on_Si": 0.5, "share_of_its_oxygens_on_Hf": 0.44}, "Th": {"effective_coordination_number": 5.37, "oxygen_bond_angstrom": 2.365, "share_of_its_oxygens_on_Si": 0.4, "share_of_its_oxygens_on_Hf": 0.5}}, "Si_O_Si_bridges": 40, "oxygens_on_one_Si": 16, "O_O_bonds": 0}, "structure_from_the_learned_potentials": {"cell_angstrom": [10.5, 10.5, 28.0], "elements": "O O O O O Si Si Si Si O Si Si O O O O O O O O Si Si O O Si Si O O O O Si O O Si Si O O Si O O Si Si Si Si O Si O O O O O O Si Si O O O Si O O O O O Si O O O O O Si O O Hf O Hf Hf Hf Hf O O O O O O O O O O O Hf O O O O O O O O O O O O O O Hf Hf Hf O O O O O Hf Hf Hf O O O O O Hf Hf Hf Hf Hf Hf O Hf O Hf Hf O O O O O Hf Hf O O Hf O O O O Be Th O O Be O O O O Be O O Be Be Th Be O", "tags": "011010011110010011100101011000111100001111111011100001110000000000111001221111211121211221222121121212211212212121211212122122221122111121222112111111111111111111", "positions_angstrom": [[1.5, 6.109, 8.551], [0.668, 10.143, 11.424], [0.607, 8.139, 9.837], [9.453, 1.032, 5.224], [9.551, 6.057, 9.658], [4.208, 8.184, 6.229], [9.647, 2.476, 6.019], [7.798, 9.963, 13.814], [8.94, 5.381, 10.972], [5.624, 7.547, 11.35], [6.946, 3.998, 9.382], [3.072, 6.487, 8.417], [7.533, 4.379, 7.92], [6.47, 7.104, 13.832], [8.498, 3.562, 5.605], [2.8, 2.696, 7.543], [1.816, 1.366, 9.681], [10.414, 2.007, 11.653], [7.552, 9.055, 12.429], [9.347, 2.106, 7.582], [7.524, 4.675, 6.334], [1.251, 2.128, 15.286], [7.769, 8.031, 7.663], [4.957, 3.619, 15.708], [6.704, 9.218, 7.692], [0.165, 6.916, 8.882], [10.092, 5.115, 12.089], [3.265, 4.152, 5.459], [8.193, 6.123, 5.949], [9.105, 8.671, 5.423], [0.421, 0.995, 10.517], [5.712, 0.228, 10.906], [9.565, 0.625, 9.645], [5.294, 1.514, 10.046], [9.963, 10.041, 5.735], [0.976, 9.902, 5.216], [5.645, 8.907, 6.508], [2.952, 1.328, 8.408], [9.276, 0.93, 16.512], [1.484, 0.828, 16.314], [10.29, 6.32, 13.186], [4.854, 6.125, 10.793], [0.775, 8.558, 11.383], [2.096, 7.875, 13.694], [5.862, 5.119, 9.973], [2.338, 2.895, 5.986], [5.781, 4.022, 13.326], [3.669, 6.69, 9.894], [7.868, 6.365, 11.739], [3.351, 7.867, 7.582], [0.69, 3.065, 5.854], [9.98, 10.101, 7.357], [4.397, 5.188, 6.097], [6.96, 7.549, 12.35], [5.942, 8.89, 9.052], [4.621, 2.615, 11.035], [5.934, 4.643, 5.894], [2.359, 10.478, 5.831], [3.961, 5.355, 7.665], [3.424, 9.337, 5.409], [2.252, 0.192, 7.463], [2.692, 1.472, 5.236], [4.458, 0.77, 8.671], [8.807, 7.499, 6.556], [10.143, 7.243, 7.419], [4.354, 6.725, 5.482], [2.196, 8.182, 12.096], [8.14, 4.073, 10.498], [6.435, 2.468, 9.309], [9.003, 0.622, 8.139], [7.481, 0.161, 7.709], [4.205, 5.216, 11.993], [4.045, 4.965, 22.355], [5.195, 3.214, 22.78], [8.067, 8.294, 18.597], [10.478, 9.706, 15.89], [0.224, 6.773, 17.452], [5.232, 8.243, 15.198], [10.445, 3.224, 22.784], [1.837, 0.11, 19.017], [9.332, 8.349, 17.057], [6.915, 4.805, 17.188], [2.753, 3.222, 22.731], [9.319, 6.639, 18.947], [5.516, 4.966, 20.966], [9.734, 0.233, 18.827], [1.271, 8.968, 14.506], [5.515, 8.467, 20.964], [10.442, 10.223, 22.779], [5.464, 3.002, 17.499], [8.0, 10.222, 22.73], [8.042, 8.471, 20.772], [5.516, 1.469, 20.961], [0.053, 1.587, 14.319], [2.75, 10.219, 22.727], [6.379, 8.27, 17.208], [4.165, 1.59, 18.085], [2.794, 1.474, 20.772], [8.323, 1.024, 13.61], [2.793, 8.473, 20.767], [2.411, 2.972, 14.562], [5.192, 10.218, 22.777], [5.19, 6.716, 22.779], [4.446, 4.559, 18.304], [5.368, 10.298, 17.682], [1.381, 10.224, 21.254], [0.577, 1.61, 18.104], [8.044, 4.97, 20.774], [10.441, 6.72, 22.78], [4.049, 9.186, 16.636], [7.998, 6.724, 22.73], [6.609, 1.338, 17.101], [6.634, 3.218, 21.254], [8.142, 1.358, 18.516], [1.384, 3.224, 21.256], [4.215, 9.952, 19.224], [6.88, 6.646, 19.149], [8.045, 1.473, 20.773], [9.177, 6.094, 14.312], [8.002, 3.221, 22.731], [2.545, 5.01, 18.617], [4.043, 8.467, 22.352], [9.293, 8.471, 22.358], [8.371, 4.772, 18.653], [6.63, 6.718, 21.255], [9.296, 4.97, 22.358], [2.749, 6.723, 22.723], [4.048, 1.468, 22.355], [3.856, 6.996, 18.552], [5.486, 6.304, 17.754], [6.632, 10.219, 21.254], [0.265, 8.473, 20.968], [1.605, 3.224, 19.061], [6.882, 3.143, 19.11], [1.446, 6.762, 19.133], [5.163, 6.242, 15.773], [9.297, 1.473, 22.359], [2.737, 8.658, 18.525], [0.266, 1.476, 20.968], [2.794, 4.968, 20.77], [1.379, 6.722, 21.251], [9.522, 5.156, 16.955], [6.992, 10.108, 19.043], [0.264, 4.972, 20.966], [6.362, 9.794, 14.623], [3.308, 0.852, 19.283], [3.659, 4.806, 14.409], [1.29, 8.526, 17.137], [8.653, 3.236, 15.318], [5.011, 3.759, 11.952], [1.841, 5.566, 16.859], [1.345, 6.351, 13.812], [0.59, 3.077, 16.445], [3.598, 7.55, 14.203], [9.798, 1.532, 12.932], [9.404, 2.972, 18.52], [9.022, 9.306, 14.621], [5.727, 9.334, 10.402], [9.763, 3.817, 16.256], [7.266, 4.902, 14.732], [9.0, 1.691, 15.095], [10.208, 7.719, 12.314]]}, "structure_after_r2SCAN": {"cell_angstrom": [10.5, 10.5, 28.0], "elements": "O O O O O Si Si Si Si O Si Si O O O O O O O O Si Si O O Si Si O O O O Si O O Si Si O O Si O O Si Si Si Si O Si O O O O O O Si Si O O O Si O O O O O Si O O O O O Si O O Hf O Hf Hf Hf Hf O O O O O O O O O O O Hf O O O O O O O O O O O O O O Hf Hf Hf O O O O O Hf Hf Hf O O O O O Hf Hf Hf Hf Hf Hf O Hf O Hf Hf O O O O O Hf Hf O O Hf O O O O Be Th O O Be O O O O Be O O Be Be Th Be O", "tags": "011010011110010011100101011000111100001111111011100001110000000000111001221111211121211221222121121212211212212121211212122122221122111121222112111111111111111111", "positions_angstrom": [[1.5, 6.109, 8.551], [0.616, 10.104, 11.466], [0.615, 8.192, 9.772], [9.453, 1.032, 5.224], [9.571, 6.04, 9.571], [4.208, 8.184, 6.229], [9.647, 2.476, 6.019], [8.103, 9.677, 13.723], [9.152, 5.199, 10.848], [5.826, 7.337, 11.326], [7.053, 3.873, 9.369], [3.072, 6.487, 8.417], [7.533, 4.379, 7.92], [6.853, 6.865, 13.748], [8.498, 3.562, 5.605], [2.8, 2.696, 7.543], [1.843, 1.31, 9.675], [10.514, 1.991, 11.622], [7.78, 8.843, 12.297], [9.347, 2.106, 7.582], [7.524, 4.675, 6.334], [1.685, 1.692, 15.042], [7.769, 8.031, 7.663], [5.477, 3.267, 15.432], [6.704, 9.218, 7.692], [0.182, 6.94, 8.859], [10.41, 4.965, 11.843], [3.265, 4.152, 5.459], [8.193, 6.123, 5.949], [9.105, 8.671, 5.423], [0.452, 0.959, 10.486], [5.772, 0.228, 10.925], [9.578, 0.605, 9.641], [5.317, 1.467, 10.009], [9.963, 10.041, 5.735], [0.976, 9.902, 5.216], [5.645, 8.907, 6.508], [2.952, 1.328, 8.408], [9.652, 0.613, 16.287], [1.938, 0.441, 16.113], [10.617, 6.111, 13.004], [4.931, 6.023, 10.783], [0.869, 8.526, 11.327], [2.416, 7.701, 13.442], [5.938, 4.894, 10.094], [2.338, 2.895, 5.986], [6.043, 3.901, 13.021], [3.781, 6.628, 9.864], [8.093, 6.096, 11.713], [3.351, 7.867, 7.582], [0.69, 3.065, 5.854], [9.98, 10.101, 7.357], [4.397, 5.188, 6.097], [7.207, 7.326, 12.239], [5.954, 8.882, 9.059], [4.585, 2.573, 10.921], [5.934, 4.643, 5.894], [2.359, 10.478, 5.831], [3.961, 5.355, 7.665], [3.424, 9.337, 5.409], [2.252, 0.192, 7.463], [2.692, 1.472, 5.236], [4.458, 0.77, 8.671], [8.807, 7.499, 6.556], [10.143, 7.243, 7.419], [4.354, 6.725, 5.482], [2.366, 8.17, 11.881], [8.336, 3.9, 10.381], [6.527, 2.357, 9.298], [9.003, 0.622, 8.139], [7.481, 0.161, 7.709], [4.248, 5.122, 11.96], [4.662, 4.569, 22.089], [5.812, 2.818, 22.514], [8.574, 7.871, 18.339], [10.837, 9.389, 15.738], [0.766, 6.393, 17.203], [5.546, 7.92, 14.98], [11.062, 2.828, 22.518], [2.44, -0.269, 18.772], [9.814, 7.913, 16.808], [7.434, 4.478, 16.873], [3.37, 2.826, 22.465], [9.874, 6.258, 18.701], [6.132, 4.569, 20.7], [10.351, -0.143, 18.488], [1.583, 8.716, 14.335], [6.131, 8.071, 20.697], [11.058, 9.827, 22.513], [6.007, 2.626, 17.209], [8.617, 9.825, 22.463], [8.659, 8.075, 20.506], [6.133, 1.072, 20.695], [0.46, 1.119, 14.137], [3.367, 9.823, 22.46], [6.858, 7.877, 16.997], [4.709, 1.222, 17.818], [3.411, 1.078, 20.505], [8.646, 0.721, 13.501], [3.409, 8.076, 20.501], [2.847, 2.517, 14.313], [5.809, 9.822, 22.51], [5.807, 6.32, 22.512], [5.01, 4.17, 18.05], [5.937, 9.923, 17.435], [1.997, 9.828, 20.987], [1.173, 1.285, 17.902], [8.66, 4.574, 20.508], [11.058, 6.324, 22.514], [4.481, 8.823, 16.51], [8.615, 6.328, 22.463], [7.139, 0.97, 16.845], [7.251, 2.822, 20.988], [8.72, 0.982, 18.215], [2.001, 2.828, 20.989], [4.825, 9.597, 19.002], [7.438, 6.211, 18.89], [8.662, 1.077, 20.507], [9.584, 5.762, 14.17], [8.619, 2.825, 22.465], [3.129, 4.654, 18.347], [4.66, 8.071, 22.086], [9.91, 8.074, 22.091], [8.913, 4.395, 18.37], [7.247, 6.321, 20.989], [9.913, 4.574, 22.092], [3.366, 6.326, 22.456], [4.665, 1.071, 22.089], [4.382, 6.592, 18.34], [6.004, 5.937, 17.495], [7.248, 9.823, 20.988], [0.882, 8.076, 20.701], [2.215, 2.857, 18.808], [7.447, 2.777, 18.817], [1.982, 6.327, 18.862], [5.435, 5.925, 15.565], [9.914, 1.077, 22.092], [3.302, 8.309, 18.236], [0.883, 1.08, 20.702], [3.411, 4.571, 20.503], [1.996, 6.325, 20.985], [10.106, 4.757, 16.738], [7.587, 9.731, 18.77], [0.881, 4.576, 20.699], [6.678, 9.536, 14.561], [3.91, 0.46, 19.027], [3.951, 4.452, 14.305], [1.772, 8.166, 16.941], [9.116, 2.931, 15.038], [5.16, 3.743, 11.696], [2.453, 5.167, 16.539], [1.7, 6.168, 13.543], [1.048, 2.687, 16.176], [3.944, 7.461, 13.904], [10.101, 1.174, 12.814], [9.977, 2.593, 18.335], [9.325, 8.988, 14.498], [5.84, 9.367, 10.396], [10.265, 3.486, 15.92], [7.624, 4.558, 14.417], [9.371, 1.369, 14.908], [10.416, 7.554, 12.239]]}, "run_times": ["melt and quench of 2 cells with the learned potential PET-MAD, 64 runs (162 atoms): 2,350 to 7,315 s each on 4 vCPUs (AMD EPYC, Intel Xeon).", "r²SCAN relaxation, 128 runs (162 atoms): 141 to 1,270 s each on 16 vCPUs (AMD EPYC, Intel Xeon).", "HSE06 single point, 4 runs (162 atoms): 645 to 1,052 s each on 16 vCPUs (AMD EPYC, Intel Xeon)."]}